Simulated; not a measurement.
{"formula": "In2GaBi", "space_group": "P4/mmm", "property": "Bader charges", "method": {"name": "r²SCAN+rVV10, with Bader's analysis of the density", "program": "our DFT code", "known_error": "In our tests on over 100 crystals, our DFT code's and VASP's mean charges of an element differed by 0.01 e in the median, and by about 0.3 e at most, in perchlorates, where our DFT code's match a calculation with all the electrons."}, "notes": ["A Bader charge is not an oxidation state: in a salt it's usually smaller, and in an alloy it also counts how the atoms share the space.", "Our own script averages the atoms' charges, and gives any maximum of the density on a bond between two like atoms of a non-metal or metalloid to those atoms.", "Electrons between the atoms, as in an electride, count as an atom's unless the density has a maximum there.", "The values leave out spin–orbit coupling."], "values": {"mean_charges_e": {"In": 0.11, "Ga": -0.01, "Bi": -0.2}, "mean_basin_volumes_Å3": {"In": 25.1, "Ga": 22.2, "Bi": 30.6}}, "structure": {"cell": {"a": 4.509, "c": 5.063}, "sites": [["In", "2e", 0, 0.5, 0.5], ["Ga", "1a", 0, 0, 0], ["Bi", "1c", 0.5, 0.5, 0]], "relaxed_in": "r²SCAN+rVV10", "starting_structure": "a calculated one from the Alexandria database"}, "ground_state": {"method": "r²SCAN+rVV10", "program": "our DFT code", "energy_above_hull_meV_per_atom": 132, "magnetic_order": "none"}, "run_times": {"this_property": ["Our DFT code, r²SCAN+rVV10 single point with Bader charges (4 atoms, 2,048 k-points): 23 s on 4 vCPUs (AMD EPYC)."]}}